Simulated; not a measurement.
{"formula": "Sb2Te3", "space_group": "R-3m", "property": "the elastic constants, and the bulk, shear and Young's moduli", "method": {"name": "small strains, starting from the crystal as relaxed in AM05", "program": "VASP 6.6.1", "run_in": "AM05", "as_run": ["VASP strained the relaxed crystal, in AM05."], "by_quantity": ["elastic constant C₁₁, elastic constant C₁₂, elastic constant C₁₃, elastic constant C₃₃, elastic constant C₄₄, elastic constant C₆₆: AM05; from a calculation that gave no moduli"], "in_general": "The cell is strained slightly along each independent direction, its atoms are relaxed, and the elastic constants are read from the stresses, in the ground state's own method and magnetic order. The moduli are Hill's means for a dense polycrystal at 0 K. They say how a perfect crystal gives at first, and nothing of when it yields or breaks. Our DFT code, VASP or ABINIT gives the forces and stresses, and our own scripts fit the constants to them. Outside our DFT code they also relax the atoms, and they correct VASP's stress for its cutoff."}, "notes": ["VASP strained the relaxed crystal, in AM05."], "structure": {"cell": {"a": 4.265, "c": 32.037}, "sites": [["Sb", "6c", 0, 0, 0.3946], ["Te", "3a", 0, 0, 0], ["Te", "6c", 0, 0, 0.2193]], "relaxed_in": "AM05", "starting_structure": "a measured one from the Crystallography Open Database"}, "values": {"bulk_modulus_in_GPa": null, "shear_modulus_in_GPa": null, "Young's_modulus_in_GPa": null}, "notes_on_the_results": {"notes": ["Elastic constants in GPa (atoms relaxed under strains of about 1%, x along a and y in the plane of a and b): C₁₁ = 58.7, C₁₂ = 13.8, C₁₃ = 2.3, C₃₃ = −0.1, C₄₄ = 5.0, C₁₄ = −2.6.", "No moduli are given, since the strain ε₃ costs too little to tell whether the crystal is mechanically stable."]}, "run_times": {"this_calculation": ["The learned potential PET-OMat, finite-difference Hessian to precondition DFT's relaxation, 5 runs (5 atoms): 9 to 10 s each on 4 vCPUs, summing to 49 s.", "VASP, AM05 relaxation in a fixed cell for the elastic constants, 5 runs (5 atoms, 16×16×16 k-mesh): from 7.5 min (3 steps) to 78 min (4 steps) on 16 vCPUs, summing to 3.5 h.", "VASP, AM05 single point for the elastic constants (5 atoms, 16×16×16 k-mesh): 3.8 min on 16 vCPUs (AMD EPYC).", "Together these used 56 vCPU-hours."]}}